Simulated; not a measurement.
{"formula": "Mn5Ir", "space_group": "Amm2", "property": "magnetic moments under pressure", "method": {"name": "r²SCAN, from cells of slightly less and more volume with the shape and atoms relaxed, at 0 K", "program": "dft", "known_error": "In our tests of r²SCAN on three strongly magnetic metals, the net moment's fall with pressure was within 12% of the measured one in two of them, but three times too small in YFe₂, and in 29 crystals whose d ln m/d ln V was 1 or more, another meta-GGA found no magnetic order in half, and typically differed by a factor of two in the rest."}, "notes": ["r²SCAN can give V, Cr or Mn moments that are too large, or that the real metal lacks, and may then make it far too soft. In one test, on ten metals in which a third or more of the atoms were of those elements and had at least 1 μB, three bulk moduli were 24 to 43% below the measured ones, and the rest within 18%.", "The values leave out spin–orbit coupling.", "The remaining notes are on the crystal's structure and ground state.", "A non-collinear magnetic order, of which none was calculated, may be lower.", "r²SCAN can give a metal moments that are too large, or that the real one lacks, and can choose the wrong order.", "r²SCAN's large moments on Mn made several metals' volumes over 5% too large in our tests."], "caution": "The crystal's structure or ground state is in some doubt; see the notes after the results.", "structure": {"cell": {"a": 4.429, "b": 8.331, "c": 4.619}, "sites": [["Mn", "2a", 0, 0, 0], ["Mn", "4d", 0, 0.1651, 0.4677], ["Mn", "4e", 0.5, 0.1701, 0.8465], ["Ir", "2b", 0.5, 0, 0.3502]], "relaxed_in": "r²SCAN", "starting_structure": "a calculated one from the Alexandria database"}, "values": {"log_moment_slope_with_log_volume": 0.71, "hydrostatic_bulk_modulus_GPa": 110}, "ground_state": {"method": "r²SCAN", "program": "dft", "energy_above_hull_meV_per_atom": 29, "magnetic_order": "antiferromagnetic"}, "notes_on_the_results": {"notes": ["With 2% less and more volume (steps of 0.02 in ln V), and the shape and atoms relaxed, in the same magnetic order, the pressure changes by +2.29 and −2.10 GPa, which is a bulk modulus of 110 GPa. Each 1% of volume changes a by 0.32%, b by 0.32% and c by 0.36%.", "The integral of the spin density's size, which is 3.30 μB per atom, changes by −1.45% when squeezed and by +1.39% when stretched, so d ln m/d ln V is 0.71.", "The remaining notes are on the crystal's structure and ground state.", "The crystal's relaxation began in space group P-62m with 6 atoms in the primitive cell, and didn't keep that symmetry.", "Another structure of this formula, one from Alexandria in space group Cmmm, lies 17 meV per atom below the crystal."]}, "run_times": {"this_property": ["r²SCAN relaxation in a fixed cell, 8 runs (12 atoms, 540 k-points, spin-polarised): from 22 s (2 steps) to 62 s (3 steps) on 16 vCPUs, summing to 5.2 min."]}}